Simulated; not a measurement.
{"formula": "Mg3RuPd2Ga3", "space_group": "P-62m", "property": "Mössbauer parameters", "of": {"nucleus": "99Ru"}, "method": {"name": "r²SCAN", "program": "dft", "known_error": "In our tests its isomer shifts missed 11 measured ones by 0.06 mm/s on average, of a range of 1.9."}, "notes": ["The parameters are for atoms at rest. Velocities are for the γ ray of 89.4 keV. The coupling is eQVzz, for the excited level's tabulated quadrupole moment Q of +231 mb (Stone, IAEA, INDC(NDS)-0833, 2021).", "The isomer shift is against Ru metal, from the density at the nucleus by a straight line that is fitted to the measured shifts of 11 sites. Four of those are complex ions, which we calculated in salts of our own choice. We haven't compared this nucleus's calculated couplings with measured ones."], "structure": {"cell": {"a": 7.27, "c": 3.163}, "sites": [["Mg", "3f", 0.3878, 0, 0], ["Ru", "1a", 0, 0, 0], ["Pd", "2d", "1/3", "2/3", 0.5], ["Ga", "3g", 0.7251, 0, 0.5]], "relaxed_in": "r²SCAN", "starting_structure": "a calculated one from the Alexandria database"}, "values": {"sites": {"Ru": {"isomer_shift_mm_per_s": -0.39, "quadrupole_coupling_mm_per_s": 0.04, "Vzz_1e21_V_per_m2": 0.51, "asymmetry": 0, "Vzz_axis": "along c"}}}, "ground_state": {"method": "r²SCAN", "program": "dft", "energy_above_hull_meV_per_atom": 60, "magnetic_order": "none"}, "notes_on_the_results": {"notes": ["By Löwdin's projections, Ru's d orbitals hold 7.68 electrons, and dxy + dx²−y² − (dxz + dyz)/2 − dz² is +0.19, with z along the axis of Vzz. These counts move charge from anions to cations, so they compare only between sites with like neighbours, and to about 0.03 electron. A positive imbalance makes Vzz more positive, but uneven p orbitals, which aren't counted, often outweigh it."]}, "run_times": {"this_property": ["r²SCAN single point with electric field gradients (9 atoms, 3,744 k-points): 20 s on 16 vCPUs (AMD EPYC).", "r²SCAN single point with electric field gradients (9 atoms, 1,620 k-points): 42 s on 4 vCPUs (AMD EPYC).", "r²SCAN single point (9 atoms, 784 k-points): 37 s on 4 vCPUs (AMD EPYC).", "Together these used 11 vCPU-minutes."]}}